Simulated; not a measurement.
{"formula": "Rb2AgInCl6", "space_group": "R-3", "property": "refractive index and optical absorption", "method": {"name": "r²SCAN+rVV10 by independent particles, moved to HSE06's gap, without excitons, local fields, phonons or spin–orbit coupling", "program": "dft", "known_error": "In our tests on 54 crystals with direct gaps over 1.2 eV, it missed the refractive index measured below the gap by 3% on average, while Abbe numbers were about a quarter too high, and absorption near the edge was often only half the measured."}, "notes": ["The onsets share the error of HSE06's gap. In our tests on 80 compounds of Cu or Ag, HSE06 missed the measured gap by 0.35 eV on average, and was usually too narrow.", "The remaining notes are on the crystal's structure and ground state.", "r²SCAN+rVV10 puts Cu's and Ag's filled d levels too high, so such a compound's gap is typically 1 to 2 eV too narrow, and can close."], "structure": {"cell": {"a": 7.354, "c": 17.498}, "sites": [["Rb", "6c", 0, 0, 0.2488], ["Ag", "3a", 0, 0, 0], ["In", "3b", 0, 0, 0.5], ["Cl", "18f", 0.0127, 0.4589, 0.2489]], "relaxed_in": "r²SCAN+rVV10", "starting_structure": "a calculated one from the Open Quantum Materials Database"}, "values": {"refractive_index_at_long_wavelengths": 1.81, "electronic_permittivity": 3.29, "refractive_index_at_589_nm": 1.86, "refractive_index_at_589_nm_by_polarisation": {"across c": 1.87, "along c": 1.86}, "birefringence_at_long_wavelengths": 0.01, "birefringence_at_589_nm": 0.011, "abbe_number": null, "onset_of_direct_absorption_at_1_per_μm_eV": 3.23, "onset_above_band_gap_eV": 0.62, "onset_of_direct_absorption_at_10_per_μm_eV": 4.28, "direct_absorption_at_589_nm_per_μm": 0, "efficiency_of_an_ideal_solar_cell_0.5_μm_thick_by_direct_absorption_percent": 3.5}, "ground_state": {"method": "r²SCAN+rVV10", "program": "dft", "energy_above_hull_meV_per_atom": 0, "magnetic_order": "none"}, "notes_on_the_results": {"notes": ["Every transition is moved up by 0.83 eV, which makes the least direct gap 2.61 eV, as in HSE06. That is also its band gap.", "The transition across r²SCAN+rVV10's least direct gap, at Γ, is forbidden or nearly so: its Kane energy 2|p|²/m is under 0.01 eV. The first transition at that point whose mean Kane energy is 1 eV or more lies 1.52 eV higher.", "Direct absorption that is under 1 per μm, but can still matter in a thick piece, begins at the least direct gap of 2.61 eV.", "Up to 10 eV, the mean ε₂, smoothed by 0.1 eV, has peaks of 2.4 at 4.8 eV and 2.7 at 8.5 eV.", "The mean index rises by 0.0438 from 656 to 486 nm, for an Abbe number of 19.7, which doesn't count, since the crystal absorbs at or near those wavelengths.", "Sunlight (AM1.5G) offers 4.9 mA/cm² above the band gap of 2.61 eV, of which a film 500 nm thick on a mirror, with no reflection at its front, absorbs 1.7. With only the radiative loss of a perfect absorber with that gap, a film's efficiency would be 3.5%."]}, "run_times": {"this_property": ["HSE06 single point with band energies (10 atoms, 50 k-points, bands at 2 k-points): 20 s on 16 vCPUs (Intel Xeon).", "r²SCAN+rVV10 single point with independent-particle optics (10 atoms, 4×4×4 k-mesh, 96 bands, k·p interpolation between the k-points): 31 s on 4 vCPUs (Intel Xeon).", "r²SCAN+rVV10 single point with independent-particle optics (10 atoms, 4×4×4 k-mesh, 1 k-point for the optics, 19 empty bands): 14 s on 4 vCPUs (Intel Xeon).", "Together these used 8.3 vCPU-minutes."]}}